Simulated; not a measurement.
{"formula": "Zr3MnAl3Ge2", "space_group": "P-62m", "property": "magnetic ground state among collinear orders", "method": {"name": "r²SCAN", "program": "dft", "known_error": "On metals of V to Ni other than oxides and halides in our tests, it told rightly whether a magnet has a net moment or is an antiferromagnet in 82 of 96, made strong magnets' net moments 14% too large on average, and gave moments to 13 of 22 that have no magnetic order. Its competing phases and elements may have used any of our builds. Put on one zero, their energies agreed within 0.13 meV per atom in nine of ten, but about one magnetic run in fifty ended in another state."}, "notes": ["The moments are spins alone, and a site's is that within a sphere whose radius is about 0.4 of its atom's shortest bond.", "Plain r²SCAN's moments in the antiferromagnetic metals that we tested were about right where the measured ones are large, but 1 to 2 μB too high where those are about 2 μB or less. Plain r²SCAN also gives moments, small or large, to many metals that have no magnetic order."], "structure": {"cell": {"a": 6.678, "c": 4}, "sites": [["Zr", "3f", 0.4012, 0, 0], ["Mn", "1a", 0, 0, 0], ["Al", "3g", 0.7681, 0, 0.5], ["Ge", "2d", "1/3", "2/3", 0.5]], "relaxed_in": "r²SCAN", "starting_structure": "a calculated one from the Alexandria database"}, "values": {"magnetic_order": "antiferromagnetic", "kind_of_order_is_decided_in_this_method": true, "net_moment_μB_per_formula_unit": 0.0, "site_moments_μB": {"Zr": [0.15, -0.15, 0.12, -0.12], "Mn": [1.85, -1.85]}}, "ground_state": {"method": "r²SCAN", "program": "dft", "energy_above_hull_meV_per_atom": 70}, "notes_on_the_results": {"notes": ["Spins are opposed in all of the Mn–Mn pairs at 4.00 Å. The spins form alternating (101) layers, 3.3 Å apart.", "This is the lowest state found from six collinear starts. With the two compared states relaxed and with the full k-points, this state lies 118 meV per Mn below parallel spins."]}}